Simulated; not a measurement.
{"formula": "NH4Fe3(SO4)2(OH)6", "space_group": "C2", "property": "effective masses", "method": {"name": "r²SCAN+U+rVV10 without spin–orbit coupling or phonons, as the bare bands' conductivity masses, averaged over each edge's carriers at 300 K", "program": "The DFT code and BoltzTraP2 26.3.1"}, "notes": ["A carrier's mass is the harmonic mean over directions.", "The distance to the next band is the least at one k-point, among the states within 0.1 eV of the edge.", "The moments are held in their order, which a real crystal may have lost at 300 K. Another order, even of nearly the same energy, can halve or double a heavy mass.", "Values are capped at 50 mₑ. A heavier mass is only rough, and the interpolation's noise can make it far too light.", "These masses can depend strongly on the U, and with the same U two codes differed by a quarter in one of our tests. Real carriers in such a crystal may hop as small polarons, which are left out.", "The remaining notes are on the crystal's structure and ground state.", "In our tests on oxides, the gap in r²SCAN with a U missed measured ones by 0.5 eV on average, and was about as often too wide as too narrow.", "r²SCAN+U+rVV10 can choose the wrong magnetic order, or give one to a crystal that really has none."], "caution": "Some of these results are doubtful; see the notes after them.", "values": {"electron_mass_mₑ": "over 50", "electron_masses_by_direction_mₑ": {"at 25° from [101]": "over 50", "along b": "over 50", "at 9° from [10−1]": "over 50"}, "electron_mass_within_layers_mₑ": "over 50", "electron_density_of_states_mass_mₑ": 18, "effective_density_of_conduction_states_at_300_K_per_cm3": 2e+21, "distance_to_the_next_conduction_band_of_its_spin_eV": 0.02, "hole_mass_mₑ": 9.7, "hole_masses_by_direction_mₑ": {"along b": 4.3, "at 21° from the normal to the ab plane": 14, "along [10−1]": "over 50"}, "hole_mass_within_layers_mₑ": 6.5, "hole_density_of_states_mass_mₑ": 9.6, "effective_density_of_valence_states_at_300_K_per_cm3": 7.5e+20, "distance_to_the_next_valence_band_of_its_spin_eV": 0.26}, "structure": {"cell": {"a": 12.242, "b": 7.302, "c": 7.102, "beta": 123.07}, "sites": [["N", "2a", 0, 0, 0], ["H", "4c", 0.0133, 0.6999, 0.6909], ["H", "4c", 0.014, 0.2937, 0.6934], ["H", "4c", 0.0256, 0.9198, 0.9109], ["H", "4c", 0.0763, 0.0812, 0.1092], ["H", "4c", 0.1909, 0.4978, 0.7177], ["Fe", "2b", 0, 0.0007, 0.5], ["Fe", "4c", 0.2493, 0.2476, 0.997], ["S", "4c", 0.1925, 0.4972, 0.3121], ["O", "4c", 0.0708, 0.806, 0.7379], ["O", "4c", 0.0736, 0.1905, 0.7348], ["O", "4c", 0.1075, 0.4953, 0.3983], ["O", "4c", 0.1653, 0.6626, 0.1716], ["O", "4c", 0.1676, 0.3303, 0.1734], ["O", "4c", 0.1687, 0.9984, 0.4974], ["O", "4c", 0.233, 0.4983, 0.8806]], "relaxed_in": "r²SCAN+U+rVV10 (U = 2.5 eV on Fe)", "starting_structure": "a calculated one from the Materials Project"}, "ground_state": {"method": "r²SCAN+U+rVV10", "program": "dft", "energy_above_hull_meV_per_atom": 2, "magnetic_order": "antiferromagnetic"}, "notes_on_the_results": {"notes": ["Electrons: 78 mₑ at 25° from [101], 82 along b and 210 at 9° from [10−1], with a harmonic mean of 100. Within the layers the mass runs from 79 mₑ at 21° from the normal to the ab plane to 82 along b, with a harmonic mean of 81. Their density-of-states mass, with all bands and valleys, is 18.5 mₑ. At the edge's own wavevector, the next band of its spin lies 0.07 eV higher. Among the states within 0.1 eV of the edge, that vertical distance falls to about 0.02 eV.", "Holes: 4.26 mₑ along b, 14.0 at 21° from the normal to the ab plane and 250 along [10−1], with a harmonic mean of 9.67. Within the layers the mass runs from 4.26 mₑ along b to 14.0 at 21° from the normal to the ab plane, with a harmonic mean of 6.53. Their density-of-states mass, with all bands and valleys, is 9.62 mₑ. At the edge's own wavevector, the next band of its spin lies 0.28 eV lower. Among the states within 0.1 eV of the edge, that vertical distance falls to about 0.26 eV.", "The magnetic cell is twice as large as the crystal's primitive cell. That folds the bands, so the next band can be the same one, brought from another wavevector.", "The remaining notes are on the crystal's structure and ground state.", "The crystal's relaxation began in space group R3m with 30 atoms in the primitive cell, and didn't keep that symmetry.", "In rougher runs, whose k-points may differ, another magnetic order lies only 0.3 meV per Fe above the one that is given, and has a gap in r²SCAN+U+rVV10 that is about 0.3 eV narrower."], "on_the_method": {"known_error": "We have no test on magnets or on bands as narrow as its electrons' and holes', whose masses depend strongly on the functional and the U, and whose real carriers often hop as small polarons."}}, "run_times": {"this_property": ["r²SCAN+U+rVV10 single point with band energies, 5 runs (60 atoms, 90 k-points, spin-polarised): from 3.5 min (bands at 7 k-points) to 16 min (bands at 320 k-points) on 16 vCPUs (Intel Xeon), summing to 51 min.", "BoltzTraP2, band interpolation and Boltzmann transport (60 atoms, 22 bands, 324 irreducible k-points): 7 s on 4 vCPUs (AMD EPYC).", "Together these used 14 vCPU-hours."]}}